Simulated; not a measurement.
{"formula": "SrCuOSe", "space_group": "P6_3mc", "property": "Bader charges", "method": {"name": "r²SCAN, with Bader's analysis of the density", "program": "our DFT code", "known_error": "In our tests on over 100 crystals, our DFT code's and VASP's mean charges of an element differed by 0.01 e in the median, and by about 0.3 e at most, in perchlorates, where our DFT code's match a calculation with all the electrons."}, "notes": ["A Bader charge is not an oxidation state: in a salt it's usually smaller, and in an alloy it also counts how the atoms share the space.", "Our own script averages the atoms' charges, and gives any maximum of the density on a bond between two like atoms of a non-metal or metalloid to those atoms.", "Electrons between the atoms, as in an electride, count as an atom's unless the density has a maximum there.", "The remaining notes are on the crystal's structure and ground state.", "r²SCAN binds monovalent Cu in oxides too weakly against divalent Cu and the metal, by about 0.1 eV for each Cu atom in our test against measurement. So it makes Cu₂O unstable against CuO and Cu, though the real one is stable."], "caution": "The crystal's structure or ground state is in some doubt; see the notes after the results.", "values": {"mean_charges_e": {"Sr": 1.56, "Cu": 0.64, "O": -1.34, "Se": -0.86}, "mean_basin_volumes_Å3": {"Sr": 18.1, "Cu": 14.0, "O": 17.0, "Se": 30.1}}, "structure": {"cell": {"a": 3.981, "c": 11.528}, "sites": [["Sr", "2b", "1/3", "2/3", 0], ["Cu", "2a", 0, 0, 0.2225], ["O", "2a", 0, 0, 0.058], ["Se", "2b", "1/3", "2/3", 0.2899]], "relaxed_in": "r²SCAN", "starting_structure": "a calculated one from the Alexandria database"}, "ground_state": {"method": "r²SCAN", "program": "our DFT code", "energy_above_hull_meV_per_atom": 104, "magnetic_order": "ferromagnetic", "kind_of_order_is_decided_in_this_method": false}, "notes_on_the_results": {"notes": ["The remaining notes are on the crystal's structure and ground state.", "The magnetic order is undecided, since the lowest states are too close to rank with confidence. DFT often gives a metal weak moments that the real one lacks, so this one's may not be real."]}, "run_times": {"this_property": ["Our DFT code, r²SCAN single point with Bader charges (8 atoms, 882 k-points, spin-polarised): 2.0 min on 4 vCPUs (AMD EPYC)."]}}